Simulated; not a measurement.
{"formula": "As2O5", "space_group": "P2_12_12_1", "property": "electric field gradients and quadrupole couplings", "method": {"name": "r²SCAN", "program": "dft", "known_error": "In our tests on 74 crystals, 83 quadrupole couplings of various elements lay typically 10% from the measured ones, and within 25% four times in five, though small ones can be far off."}, "notes": ["The gradients are for atoms at rest. Vzz is the tensor's principal value of largest size. A coupling is the size of eQVzz/h, for the isotope's tabulated quadrupole moment Q (Stone, IAEA, INDC(NDS)-0833, 2021). A site's number counts its element's sites in the structure's order.", "The remaining notes are on the crystal's structure and ground state.", "The gap in r²SCAN is typically 20 to 30% too narrow, by our tests."], "caution": "Some of these results are doubtful; see the notes after them.", "structure": {"cell": {"a": 4.643, "b": 8.49, "c": 8.692}, "sites": [["As", "4a", 0.1156, 0.0326, 0.284], ["As", "4a", 0.1221, 0.6528, 0.902], ["O", "4a", 0.0492, 0.0049, 0.4748], ["O", "4a", 0.0965, 0.3161, 0.5408], ["O", "4a", 0.1392, 0.1088, 0.7538], ["O", "4a", 0.1755, 0.52, 0.3306], ["O", "4a", 0.2109, 0.2233, 0.2525]], "relaxed_in": "r²SCAN", "starting_structure": "a measured one from the Crystallography Open Database"}, "values": {"sites": {"As1": {"Vzz_1e21_V_per_m2": 4.44, "asymmetry": 0.52, "Vzz_axis": "at 78° to its shortest bond (to O)", "isotope": "75As", "quadrupole_coupling_size_MHz": 33.4, "highest_NQR_line_MHz": 17.4}, "As2": {"Vzz_1e21_V_per_m2": 2.36, "asymmetry": 0.95, "Vzz_axis": "at 75° to its shortest bond (to O)", "isotope": "75As", "quadrupole_coupling_size_MHz": 17.8, "highest_NQR_line_MHz": 10.1}, "O1": {"Vzz_1e21_V_per_m2": 15.0, "asymmetry": 0.74, "isotope": "17O", "quadrupole_coupling_size_MHz": 9.27, "highest_NQR_line_MHz": 2.56}, "O2": {"Vzz_1e21_V_per_m2": 16.2, "asymmetry": 0.59, "isotope": "17O", "quadrupole_coupling_size_MHz": 10.0, "highest_NQR_line_MHz": 2.84}, "O3": {"Vzz_1e21_V_per_m2": 16.4, "asymmetry": 0.56, "isotope": "17O", "quadrupole_coupling_size_MHz": 10.2, "highest_NQR_line_MHz": 2.9}, "O4": {"Vzz_1e21_V_per_m2": 15.9, "asymmetry": 0.59, "isotope": "17O", "quadrupole_coupling_size_MHz": 9.86, "highest_NQR_line_MHz": 2.79}, "O5": {"Vzz_1e21_V_per_m2": 14.9, "asymmetry": 0.72, "isotope": "17O", "quadrupole_coupling_size_MHz": 9.24, "highest_NQR_line_MHz": 2.56}}}, "ground_state": {"method": "r²SCAN", "program": "dft", "energy_above_hull_meV_per_atom": 0, "magnetic_order": "none"}, "notes_on_the_results": {"notes": ["By Löwdin's projections, As1's p orbital along the axis of Vzz holds 0.61 electrons, and the two across it 0.65 each on average; As2's p orbital along the axis of Vzz holds 0.63 electrons, and the two across it 0.66 each on average. These counts move charge from anions to cations, so they compare only between sites with like neighbours, and to about 0.03 electron. In our tests an imbalance of under 0.2 electron followed the gradient poorly.", "Where the asymmetry is near 1, Vzz's sign and axis say little."]}, "run_times": {"this_property": ["r²SCAN single point with electric field gradients (28 atoms, 108 k-points): 13 s on 16 vCPUs (AMD EPYC).", "r²SCAN single point (28 atoms, 108 k-points): 15 s on 16 vCPUs (AMD EPYC).", "Together these used 7.5 vCPU-minutes."]}}